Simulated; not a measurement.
{"formula": "Cs3RbNp2Se6", "space_group": "C2/m", "property": "orbital make-up of the electronic states", "method": {"name": "r²SCAN+rVV10, with Löwdin's projections of the states", "program": "our DFT code", "known_error": "In our tests on 61 crystals, our DFT code and VASP agreed within 0.05 eV on a centre and 1 point on a share nine times in ten, but another choice of orbitals often changes a share by 10 to 60% of itself, and typically moves a centre by 0.1 eV, or by 0.3 for an early metal's d and 0.7 for a metal's p."}, "notes": ["Our DFT code projects the states on free atoms' orbitals, made orthogonal by Löwdin's method, and our own script averages over energy, so counts and shares are approximate.", "A shell's centre is the mean energy of the middle 80% of its filled states, over all its element's atoms, and its marks are the means around their 10% and 90% points. Its count includes its share of the bonds, so a formally empty shell has one too.", "Energies are from the valence-band top, and states are counted down to −12 eV, or −17 for Cs 5p, Rb 4p, Np 6d and Se 4p. A shell may have gaps between its marks, so its centre is a mean and needn't be a level. Weight in a distant band can pull a mark far out, and the centre too.", "In reality the 5f states of Np are much changed by spin–orbit coupling and by correlation, which are left out, so their figures are only a rough guide.", "The shares of the highest filled and the lowest empty state are means over any states that are degenerate with them. Those within 0.3 eV can differ, since a flatter band nearby can outweigh that state.", "The rest of the states lies in shells that aren't named, such as most elements' outer s, or in no orbital, as between the atoms. Most metals' empty p shells aren't projected on, so their neighbours' counts and shares take in part of that weight.", "The empty d shell of Cs isn't projected on, so the other atoms' shares take in part of that weight.", "The d shell of Np is wide enough to take in part of the neighbours' states, so its weight in the filled states can be too high.", "These states are calculated without spin–orbit coupling, which would split Cs 5p, Rb 4p and Se 4p.", "The remaining notes are on the crystal's structure and ground state.", "A partly filled 5f shell has several states in r²SCAN, and a calculation can end in one that is up to 0.1 eV per atom above the lowest, with another gap and another ranking of the magnetic orders.", "The ground state's moments on neptunium are the spins alone, without the orbital moments that spin–orbit coupling brings. The real moments on neptunium, and their order, may be quite different, or they may vanish.", "r²SCAN puts the filled 5f levels of neptunium too high and the empty ones too low, so the real gap may be much wider than r²SCAN's.", "With spin–orbit coupling a gap in r²SCAN+rVV10 is usually too narrow, so it needn't be nearer the real one than the gap without.", "r²SCAN+rVV10 can choose the wrong magnetic order, or give one to a crystal that really has none."], "caution": "The crystal's structure or ground state is in some doubt; see the notes after the results.", "structure": {"cell": {"a": 20.761, "b": 4.354, "c": 9.844, "beta": 107.82}, "sites": [["Cs", "2a", 0, 0, 0], ["Cs", "4i", 0.3491, 0, 0.6683], ["Rb", "2c", 0, 0, 0.5], ["Np", "4i", 0.3279, 0, 0.1638], ["Se", "4i", 0.1761, 0, 0.6478], ["Se", "4i", 0.1819, 0, 0.044], ["Se", "4i", 0.4629, 0, 0.2345]], "relaxed_in": "r²SCAN+rVV10", "starting_structure": "a calculated one from the Alexandria database"}, "values": {"filled_shells": {"Cs 5p": {"electrons_per_atom": 6.0, "centre_eV": -8.47, "lower_mark_eV": -8.9, "upper_mark_eV": -7.9}, "Rb 4p": {"electrons_per_atom": 6.0, "centre_eV": -10.08, "lower_mark_eV": -10.6, "upper_mark_eV": -9.9}, "Np 6d": {"electrons_per_atom": 2.3, "centre_eV": null, "lower_mark_eV": null, "upper_mark_eV": -1.1}, "Np 5f": {"electrons_per_atom": 3.9, "centre_eV": -0.88, "lower_mark_eV": -1.6, "upper_mark_eV": -0.3}, "Se 4p": {"electrons_per_atom": 4.8, "centre_eV": -1.53, "lower_mark_eV": -2.8, "upper_mark_eV": -0.4}}, "shares_within_0.3_eV_of_the_valence_band_top_percent": {"Se 4p": 60, "Np 5f": 33, "Np 6d": 3, "the rest": 3}, "shares_within_0.3_eV_of_the_conduction_band_bottom_percent": {"Np 5f": 84, "Se 4p": 10, "Np 6d": 4, "the rest": 3}, "shares_of_the_highest_filled_state_percent": {"Se 4p": 70, "Np 5f": 24, "Np 6d": 4, "the rest": 2}, "shares_of_the_lowest_empty_state_percent": {"Np 5f": 87, "Se 4p": 7, "Np 6d": 4, "the rest": 3}}, "ground_state": {"method": "r²SCAN+rVV10", "program": "our DFT code", "energy_above_hull_meV_per_atom": 7, "magnetic_order": "antiferromagnetic"}, "notes_on_the_results": {"notes": ["Part of Np 6d lies far down, among the s bands, which pull its lower mark down to −11.8 eV, and can pull its centre too, which comes out at −3.28 eV, so neither is given as a value.", "The highest energy at which Cs 5p holds most of the states is −7.73 eV, and the next band begins 4.40 eV above that. The highest energy at which Rb 4p holds most of the states is −9.78 eV, and the next band begins 0.65 eV above that.", "The remaining notes are on the crystal's structure and ground state.", "The ground state's band edges weren't searched for again with spin–orbit coupling, so its gap with that may be too wide."]}, "run_times": {"this_property": ["Our DFT code, r²SCAN+rVV10 single point with density of states (24 atoms, 36 k-points, 252-point k-mesh for the density of states, spin-polarised): 25 min on 16 vCPUs (Intel Xeon)."]}}